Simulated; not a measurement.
{"film": "hydrogenated amorphous carbon (a-C:H) with 36% H", "gas": "H₂O", "bond": "C=C", "reaction": "C=C + H₂O → C(OH)–CH, an addition that leaves a single bond", "method": "Plane-wave PAW DFT in VASP 6.6.1, at Γ, in fixed periodic cells with one molecule and no spin. The learned potential PET-MAD, with D3(BJ), proposed paths from each bond's roomiest sides, chose the bonds that DFT repeats, and chose the optimiser's steps. r²SCAN+rVV10 converged every minimum and saddle on its own forces at 400 eV, and relaxed down both sides of each saddle. Vibrations, and the energies that an outcome or a doubt quotes, are also at those settings. The other energies are single points at those structures, at 600 eV and with harder PAW datasets for most non-metals, in r²SCAN+rVV10, r²SCAN, rev-vdW-DF2 and PBE0-D3(BJ), of which the last three may prefer other structures. The top and the products were also tried as a triplet and with opposed spins, in r²SCAN+rVV10.", "cells": "The film is modelled by 5 periodic cells, with no surface, which were chosen from 12 for a low energy and a wide gap. Each was built from chosen groups, with no dangling bond, by Wooten, Winer and Weaire's bond switching on our own rough springs, at a chosen 1.75 g/cm³, so its chemistry is assumed, and a deposited film has more defects. The learned potential PET-MAD-S 1.6 then relaxed each, with or without a brief anneal, and kept whichever of 20 or more local disturbances lowered it, and r²SCAN+rVV10 relaxed it to zero stress. This record uses 3 of them, with their atoms relaxed again in VASP.", "atoms_in_a_cell": {"C": 96, "H": 54}, "check_against_measurements": "These reactions missed our check against the literature, which is thin, and covers only H₂O and H₂ at Si–O, Ge–O, Si–Si and Si–N. With zero-point energies, r²SCAN+rVV10's lowest energies of reaction were 0.5 to 1.6 eV under four measured enthalpies, in silica, a sodium silicate and amorphous silicon, with one sign right. That mean error of 1.1 eV, or 530% of their size, misses both our first mark of 35% and the looser 0.3 eV that replaced it. Looking afterwards, we found each measured value between our lowest and typical ones, so these quickly made cells' most strained bonds are probably weaker than those that such measurements see. Only two of three measured orders were right, as H₂ came out harder to free from silicon than from its nitride. Two barriers met their mark of 25% on average, which says little: H₂'s release from silicon was 36% too high, and SiO₂'s typical barrier for H₂O matched a value that a model only extrapolates from the growth of cracks.", "known_errors": "In 14 such reactions of small molecules, all four functionals put the top too low against CCSD(T), by 0.16 to 0.23 eV on average (12 to 18%). So their agreement doesn't bound the error, and a rate may be 10³ to 10⁴ times too high at 25 °C, though tunnelling would raise the true one. Their energies of reaction were 0.03 to 0.05 eV off (4 to 8%). At 26 bonds in films, none of them a sulphide or selenide, our second DFT code agreed in r²SCAN+rVV10 to about 0.01 eV (1 to 2%). So did a 2×2×2 mesh, but for In₂O₃ and silicon's Si–Si, where it was 0.05 to 0.08 eV higher (3 to 13%). The search can miss the molecule's lowest pose near a bond, which leaves a barrier too low. The rest is by the learned potential. In a cell twice as wide, tops moved by 0.05 eV on average (3%) and products by 0.08 eV (13%), mostly down. The choice of random bonds leaves a typical value unsure by about 0.2 eV (11% of a top, and 27% of an energy of reaction), and a lowest value depends on these cells' few most strained bonds. In eight cases of silicon's compounds with no metal, a search with twice the effort moved no lowest or median top or energy of reaction by over 0.07 eV (7% of their mean size).", "definitions": "The molecule H–Y splits across one of the film's bonds M–X, to give M–Y and X–H. Here M is C, X is C, and Y is the molecule's O. Energies over the free gas include the strain of making room in a cell of fixed volume, which a surface would spare, and which can outweigh the bonds' own energies in a dense film or for a large molecule. The molecule reacts alone, inside the film. A second molecule, a surface, a charge or a radical can lower the barrier greatly. Other reactions, as where H goes to an atom that isn't bonded to M, weren't searched, and may be easier or end lower. These products too may lie lower once they have moved further apart. The top is the path's highest saddle, and the barrier counts from the lowest minimum found before it, which is usually the intact molecule near the bond or bound to M. Its way through the film to that minimum isn't included, and may be the slower step. The potential also proposed other forms of the molecule and of the products near the path's two ends, and the ways between those and the path weren't followed. The energy of reaction is that of the products' lowest form found. Where the film relaxed lower once the gas was taken away, energies count from that. Rates are for one bond, by harmonic transition-state theory, with no tunnelling or back reaction. Only the molecule, M, X and X's own H vibrate, none more softly than 60 cm⁻¹. A prefactor goes with the barrier as given, and so holds the zero-point term. The rate at 1 bar is the rate once there times the chance that a molecule is there, in equilibrium with an ideal gas, and free energies have each gas at 1 bar. The film needn't last at these temperatures.", "search": "The cells have 116 such bonds, counting each from both ends. The potential searched 24 at random, and 24 more whose tops or products were their cell's lowest in a quicker look at the rest. At the random ones it found a saddle at 22 and no path at 2. Those counts aren't DFT's. At each bond with a barrier the potential then tried eight more poses of the intact molecule, and any in which the film had moved far or settled was passed over. DFT relaxed the lowest if it looked likely to add at least 0.08 eV and a tenth to the barrier, beyond any lasting change of the film at the path's start. ", "summary_eV": {"the lowest top over the free gas": {"r²SCAN+rVV10": 1.39, "r²SCAN": 1.65, "rev-vdW-DF2": 1.41, "PBE0-D3(BJ)": 1.69, "note": "M and X stay bonded."}, "the barrier at the bond with the lowest top": {"r²SCAN+rVV10": 1.8, "r²SCAN": 1.82, "rev-vdW-DF2": 1.69, "PBE0-D3(BJ)": 2.0, "note": "M and X stay bonded."}, "the lowest energy of reaction": {"r²SCAN+rVV10": -0.93, "r²SCAN": -0.7, "rev-vdW-DF2": -0.76, "PBE0-D3(BJ)": -0.93, "note": "M and X stay bonded."}, "a typical top over the free gas": {"r²SCAN+rVV10": 2.56, "r²SCAN": 2.81, "rev-vdW-DF2": 2.53, "PBE0-D3(BJ)": 2.83, "note": "It's over 3 bonds. M and X stay bonded at 3 of them."}, "a typical barrier": {"r²SCAN+rVV10": 2.72, "r²SCAN": 2.74, "rev-vdW-DF2": 2.56, "PBE0-D3(BJ)": 2.93, "note": "It's over 3 bonds. M and X stay bonded at 3 of them."}, "a typical energy of reaction": {"r²SCAN+rVV10": 0.57, "r²SCAN": 0.79, "rev-vdW-DF2": 0.67, "PBE0-D3(BJ)": 0.56, "note": "It's over 3 bonds. M and X stay bonded at 3 of them."}}, "methods_agree_on": {"the sign of the lowest energy of reaction": true, "the sign of a typical energy of reaction": true, "the order of the bonds' tops": true, "the order of their energies of reaction": true}, "bonds": [{"cell": 1, "atoms_M_and_X": [5, 18], "chosen_for": "being typical", "outcome": "The path has 2 saddles. The barrier counts from another minimum of the molecule's, which lies 0.03 eV under the path's start. M and X stay bonded in the products.", "over_the_free_gas_and_the_bare_film_eV": {"before the top": {"r²SCAN+rVV10": -0.19, "r²SCAN": 0.04, "rev-vdW-DF2": -0.06, "PBE0-D3(BJ)": -0.14}, "top": {"r²SCAN+rVV10": 2.54, "r²SCAN": 2.78, "rev-vdW-DF2": 2.5, "PBE0-D3(BJ)": 2.82}, "products": {"r²SCAN+rVV10": 0.53, "r²SCAN": 0.76, "rev-vdW-DF2": 0.6, "PBE0-D3(BJ)": 0.57}}, "barrier_eV": {"r²SCAN+rVV10": 2.73, "r²SCAN": 2.74, "rev-vdW-DF2": 2.56, "PBE0-D3(BJ)": 2.95}, "r²SCAN+rVV10": {"zero-point_energies_to_add_eV": {"before the top": 0.08, "top": 0.05, "products": 0.18}, "top's_imaginary_wavenumber_with_the_rest_of_the_film_held_per_cm": 258, "each_step's_start,_saddle_and_end_over_the_path's_start,_at_the_search's_settings,_eV": [[0.0, 2.13, 0.47], [0.47, 2.66, 0.68]], "bare_film": {"M's_neighbours_Å": "C 1.33, C 1.49, C 1.57", "X's_neighbours_Å": "C 1.33, C 1.48, C 1.51", "angles_at_X_from_M_degrees": [108, 125], "distances_Å": {"M–X": 1.33}, "Bader_charges": {"M": -0.2, "X": 0.09}, "gap_at_Γ_eV": {"r²SCAN+rVV10": 2.74, "PBE0-D3(BJ)": 4.3}}, "before the top": {"distances_Å": {"M–X": 1.34, "M–Y": 3.09, "Y–H": 0.97, "X–H": 2.85}, "Bader_charges": {"M": 0.06, "X": -0.2, "Y": -1.24, "H": 0.6}, "Y's_neighbours_Å": "H 0.97, H 0.98", "gap_at_Γ_eV": {"r²SCAN+rVV10": 2.76, "PBE0-D3(BJ)": 4.31}}, "top": {"distances_Å": {"M–X": 1.46, "M–Y": 2.24, "Y–H": 2.09, "X–H": 1.09}, "Bader_charges": {"M": 0.02, "X": -0.03, "Y": -1.15, "H": 0.14}, "gap_at_Γ_eV": {"r²SCAN+rVV10": 1.59, "PBE0-D3(BJ)": 3.13}}, "products": {"distances_Å": {"M–X": 1.53, "M–Y": 1.45, "Y–H": 2.11, "X–H": 1.07}, "Bader_charges": {"M": 0.49, "X": 0.0, "Y": -1.12, "H": 0.04}, "Y's_neighbours_Å": "H 0.97, C 1.45", "gap_at_Γ_eV": {"r²SCAN+rVV10": 2.7, "PBE0-D3(BJ)": 4.26}}, "atoms_about_M_at_the_top_Å": "C(M) 0.00 0.00 0.00; C -0.72 1.20 -0.33; C(X) 1.29 -0.17 -0.66; C -0.45 -1.35 0.63; H -0.09 1.78 0.47; H(H) 1.89 0.21 0.17; H -1.73 1.22 0.05; O(Y) 0.85 1.26 1.65; C 1.46 -1.68 -0.71; C 0.09 -2.36 -0.44; C -0.55 1.77 -1.71; C -1.93 -1.56 0.53; H 0.61 -0.75 2.37; C 0.28 -1.71 1.96; C 1.76 0.79 -1.79; H 0.40 1.44 2.49; C 0.57 1.51 -2.43; C -2.27 -1.70 -0.89; H 2.71 -0.99 0.96; C 2.41 -1.96 0.57; C 2.82 1.72 -1.23; C 2.18 -2.13 -1.96; H 3.59 0.42 0.24; H -0.26 0.26 3.82; C 3.75 1.30 -0.38; C 2.59 0.12 -3.05; C 2.02 -1.29 -3.24; C 3.56 -1.93 -1.41; H 1.12 3.77 2.45; H 2.27 2.17 3.45", "rates": {"25 °C": {"log10_prefactor_per_s": 12.6, "log10_rate_once_there_per_s": -33.6, "log10_rate_at_1_bar_per_s": -38.7, "its_range_over_the_methods": [-43.3, -38.1], "free_energy_of_reaction_eV": 1.17}, "400 °C": {"log10_prefactor_per_s": 12.2, "log10_rate_once_there_per_s": -8.2, "log10_rate_at_1_bar_per_s": -14.5, "its_range_over_the_methods": [-16.5, -14.2], "free_energy_of_reaction_eV": 1.83}, "900 °C": {"log10_prefactor_per_s": 12.1, "log10_rate_once_there_per_s": 0.4, "log10_rate_at_1_bar_per_s": -6.0, "its_range_over_the_methods": [-7.2, -5.9], "free_energy_of_reaction_eV": 2.69}}}}, {"cell": 1, "atoms_M_and_X": [11, 36], "chosen_for": "a low top", "outcome": "The path has one saddle. M and X stay bonded in the products.", "over_the_free_gas_and_the_bare_film_eV": {"before the top": {"r²SCAN+rVV10": -0.41, "r²SCAN": -0.17, "rev-vdW-DF2": -0.28, "PBE0-D3(BJ)": -0.31}, "top": {"r²SCAN+rVV10": 1.39, "r²SCAN": 1.65, "rev-vdW-DF2": 1.41, "PBE0-D3(BJ)": 1.69}, "products": {"r²SCAN+rVV10": -0.58, "r²SCAN": -0.35, "rev-vdW-DF2": -0.46, "PBE0-D3(BJ)": -0.49}}, "barrier_eV": {"r²SCAN+rVV10": 1.8, "r²SCAN": 1.82, "rev-vdW-DF2": 1.69, "PBE0-D3(BJ)": 2.0}, "r²SCAN+rVV10": {"zero-point_energies_to_add_eV": {"before the top": 0.08, "top": -0.06, "products": 0.16}, "top's_imaginary_wavenumber_with_the_rest_of_the_film_held_per_cm": 1236, "bare_film": {"M's_neighbours_Å": "C 1.34, C 1.49, C 1.50", "X's_neighbours_Å": "H 1.09, C 1.34, C 1.52", "angles_at_X_from_M_degrees": [116, 128], "distances_Å": {"M–X": 1.34}, "Bader_charges": {"M": -0.13, "X": 0.02}, "gap_at_Γ_eV": {"r²SCAN+rVV10": 2.74, "PBE0-D3(BJ)": 4.3}}, "before the top": {"distances_Å": {"M–X": 1.35, "M–Y": 3.21, "Y–H": 0.97, "X–H": 2.6}, "Bader_charges": {"M": 0.04, "X": -0.18, "Y": -1.26, "H": 0.61}, "Y's_neighbours_Å": "H 0.97, H 0.98", "gap_at_Γ_eV": {"r²SCAN+rVV10": 2.77, "PBE0-D3(BJ)": 4.32}}, "top": {"distances_Å": {"M–X": 1.43, "M–Y": 2.31, "Y–H": 1.45, "X–H": 1.22}, "Bader_charges": {"M": -0.03, "X": -0.1, "Y": -1.17, "H": 0.36}, "gap_at_Γ_eV": {"r²SCAN+rVV10": 1.8, "PBE0-D3(BJ)": 3.33}}, "products": {"distances_Å": {"M–X": 1.55, "M–Y": 1.46, "Y–H": 2.22, "X–H": 1.1}, "Bader_charges": {"M": 0.49, "X": -0.01, "Y": -1.14, "H": 0.02}, "Y's_neighbours_Å": "H 0.97, C 1.46", "gap_at_Γ_eV": {"r²SCAN+rVV10": 2.74, "PBE0-D3(BJ)": 4.29}}, "atoms_about_M_at_the_top_Å": "C(M) 0.00 0.00 0.00; C(X) 1.13 -0.80 -0.36; C -0.58 0.88 -1.00; C -0.40 0.06 1.42; H(H) 0.37 -1.74 -0.57; H -0.07 1.82 -0.75; H -0.72 -0.99 1.58; H 1.43 -0.59 -1.39; H -0.19 0.62 -1.99; O(Y) -1.06 -1.90 -0.77; H 1.73 1.42 -0.67; H -2.43 -0.50 0.13; C 0.81 0.23 2.44; C -2.10 1.10 -1.11; C 2.36 -0.99 0.55; C -1.57 0.86 2.01; C -2.94 0.47 0.04; H -1.51 -2.01 -1.62; H -2.33 0.42 -1.93; C 2.91 0.48 0.90; C 2.76 1.33 -0.36; C 1.99 -1.83 1.76; H -1.06 -3.23 1.68; H -3.11 -1.92 1.03; C 3.47 -1.55 -0.28; H 0.09 -1.86 -3.54; C 3.85 -0.79 -1.53; H 3.28 -1.20 -2.37; H -0.44 -4.29 -0.18; H 1.26 -3.79 -1.67; H -2.21 -3.65 -1.02", "rates": {"25 °C": {"log10_prefactor_per_s": 15.0, "log10_rate_once_there_per_s": -15.4, "log10_rate_at_1_bar_per_s": -17.0, "its_range_over_the_methods": [-22.0, -17.0], "free_energy_of_reaction_eV": 0.03}, "400 °C": {"log10_prefactor_per_s": 13.9, "log10_rate_once_there_per_s": 0.4, "log10_rate_at_1_bar_per_s": -4.4, "its_range_over_the_methods": [-6.6, -4.4], "free_energy_of_reaction_eV": 0.68}, "900 °C": {"log10_prefactor_per_s": 13.5, "log10_rate_once_there_per_s": 5.8, "log10_rate_at_1_bar_per_s": 0.1, "its_range_over_the_methods": [-1.1, 0.1], "free_energy_of_reaction_eV": 1.53}}}}, {"cell": 1, "atoms_M_and_X": [31, 34], "chosen_for": "being typical", "outcome": "The path has one saddle. M and X stay bonded in the products.", "over_the_free_gas_and_the_bare_film_eV": {"before the top": {"r²SCAN+rVV10": 0.05, "r²SCAN": 0.29, "rev-vdW-DF2": 0.19, "PBE0-D3(BJ)": 0.11}, "top": {"r²SCAN+rVV10": 2.57, "r²SCAN": 2.81, "rev-vdW-DF2": 2.53, "PBE0-D3(BJ)": 2.82}, "products": {"r²SCAN+rVV10": 0.32, "r²SCAN": 0.55, "rev-vdW-DF2": 0.45, "PBE0-D3(BJ)": 0.31}}, "barrier_eV": {"r²SCAN+rVV10": 2.52, "r²SCAN": 2.53, "rev-vdW-DF2": 2.34, "PBE0-D3(BJ)": 2.71}, "r²SCAN+rVV10": {"zero-point_energies_to_add_eV": {"before the top": 0.09, "top": -0.02, "products": 0.21}, "top's_imaginary_wavenumber_with_the_rest_of_the_film_held_per_cm": 950, "bare_film": {"M's_neighbours_Å": "H 1.09, C 1.34, C 1.52", "X's_neighbours_Å": "H 1.09, C 1.34, C 1.51", "angles_at_X_from_M_degrees": [119, 121], "distances_Å": {"M–X": 1.34}, "Bader_charges": {"M": -0.23, "X": 0.11}, "gap_at_Γ_eV": {"r²SCAN+rVV10": 2.74, "PBE0-D3(BJ)": 4.3}}, "before the top": {"distances_Å": {"M–X": 1.34, "M–Y": 3.01, "Y–H": 0.97, "X–H": 1.96}, "Bader_charges": {"M": 0.05, "X": -0.17, "Y": -1.27, "H": 0.61}, "Y's_neighbours_Å": "H 0.97, H 0.97", "gap_at_Γ_eV": {"r²SCAN+rVV10": 2.83, "PBE0-D3(BJ)": 4.38}}, "top": {"distances_Å": {"M–X": 1.43, "M–Y": 2.14, "Y–H": 1.45, "X–H": 1.19}, "Bader_charges": {"M": 0.05, "X": -0.13, "Y": -1.1, "H": 0.32}, "gap_at_Γ_eV": {"r²SCAN+rVV10": 2.09, "PBE0-D3(BJ)": 3.67}}, "products": {"distances_Å": {"M–X": 1.47, "M–Y": 1.43, "Y–H": 2.4, "X–H": 1.09}, "Bader_charges": {"M": 0.53, "X": 0.04, "Y": -1.17, "H": 0.01}, "Y's_neighbours_Å": "H 0.97, C 1.43", "gap_at_Γ_eV": {"r²SCAN+rVV10": 2.66, "PBE0-D3(BJ)": 4.25}}, "atoms_about_M_at_the_top_Å": "C(M) 0.00 0.00 0.00; H 1.03 0.31 0.13; C(X) -0.89 0.28 1.08; C -0.27 -0.96 -1.13; H(H) -1.25 1.27 0.54; O(Y) -0.43 2.06 -0.37; H -1.76 -0.36 1.17; H 0.82 1.01 2.07; C 0.66 -2.24 -0.86; H 0.69 -2.38 0.22; C -0.22 0.78 2.36; C -1.67 -1.50 -1.11; C 0.16 -0.34 -2.57; C 1.07 0.85 -2.43; H 2.60 0.19 -1.10; H 1.67 -2.00 -1.15; H -0.45 2.65 -1.14; H -1.59 -2.07 1.73; C -0.09 -0.20 3.45; C 0.50 1.98 -2.84; H -2.37 2.10 1.72; C -0.73 2.09 3.03; H -0.16 2.92 2.61; H -3.13 -0.64 2.71; H 1.01 2.94 -2.81; H 0.81 4.13 -0.09; C -2.20 2.40 2.75; H -1.71 4.12 -0.34; H -3.35 3.20 0.73", "rates": {"25 °C": {"log10_prefactor_per_s": 14.4, "log10_rate_once_there_per_s": -28.1, "log10_rate_at_1_bar_per_s": -37.6, "its_range_over_the_methods": [-41.9, -37.0], "free_energy_of_reaction_eV": 0.99}, "400 °C": {"log10_prefactor_per_s": 13.4, "log10_rate_once_there_per_s": -5.5, "log10_rate_at_1_bar_per_s": -13.8, "its_range_over_the_methods": [-15.6, -13.5], "free_energy_of_reaction_eV": 1.67}, "900 °C": {"log10_prefactor_per_s": 13.1, "log10_rate_once_there_per_s": 2.2, "log10_rate_at_1_bar_per_s": -5.4, "its_range_over_the_methods": [-6.5, -5.3], "free_energy_of_reaction_eV": 2.56}}}}, {"cell": 2, "atoms_M_and_X": [22, 6], "chosen_for": "a low top", "outcome": "The path has one saddle. M and X stay bonded in the products.", "over_the_free_gas_and_the_bare_film_eV": {"before the top": {"r²SCAN+rVV10": -0.23, "r²SCAN": -0.01, "rev-vdW-DF2": -0.11, "PBE0-D3(BJ)": -0.16}, "top": {"r²SCAN+rVV10": 1.64, "r²SCAN": 1.88, "rev-vdW-DF2": 1.63, "PBE0-D3(BJ)": 2.0}, "products": {"r²SCAN+rVV10": 0.11, "r²SCAN": 0.35, "rev-vdW-DF2": 0.19, "PBE0-D3(BJ)": 0.21}}, "barrier_eV": {"r²SCAN+rVV10": 1.87, "r²SCAN": 1.89, "rev-vdW-DF2": 1.74, "PBE0-D3(BJ)": 2.16}, "r²SCAN+rVV10": {"zero-point_energies_to_add_eV": {"before the top": 0.09, "top": -0.02, "products": 0.15}, "top's_imaginary_wavenumber_with_the_rest_of_the_film_held_per_cm": 430, "bare_film": {"M's_neighbours_Å": "C 1.35, C 1.46, C 1.49", "X's_neighbours_Å": "C 1.35, C 1.57, C 1.57", "angles_at_X_from_M_degrees": [109, 115], "distances_Å": {"M–X": 1.35}, "Bader_charges": {"M": 0.01, "X": -0.12}, "gap_at_Γ_eV": {"r²SCAN+rVV10": 2.04, "PBE0-D3(BJ)": 3.52}}, "before the top": {"distances_Å": {"M–X": 1.36, "M–Y": 2.97, "Y–H": 0.98, "X–H": 2.09}, "Bader_charges": {"M": -0.17, "X": 0.01, "Y": -1.24, "H": 0.61}, "Y's_neighbours_Å": "H 0.97, H 0.98", "gap_at_Γ_eV": {"r²SCAN+rVV10": 2.01, "PBE0-D3(BJ)": 3.49}}, "top": {"distances_Å": {"M–X": 1.46, "M–Y": 2.75, "Y–H": 1.88, "X–H": 1.13}, "Bader_charges": {"M": -0.06, "X": -0.05, "Y": -1.23, "H": 0.22}, "gap_at_Γ_eV": {"r²SCAN+rVV10": 0.8, "PBE0-D3(BJ)": 2.13}}, "products": {"distances_Å": {"M–X": 1.55, "M–Y": 1.48, "Y–H": 2.05, "X–H": 1.1}, "Bader_charges": {"M": 0.44, "X": -0.01, "Y": -1.13, "H": 0.04}, "Y's_neighbours_Å": "H 0.97, C 1.48", "gap_at_Γ_eV": {"r²SCAN+rVV10": 2.03, "PBE0-D3(BJ)": 3.51}}, "atoms_about_M_at_the_top_Å": "C(M) 0.00 0.00 0.00; C 1.06 -0.47 -0.81; C 0.53 1.09 0.83; C(X) -1.39 -0.43 0.16; H(H) -1.19 -1.06 1.07; H -0.62 -2.02 -0.77; C 2.24 0.01 -0.30; C 2.05 0.90 0.90; C -1.60 -1.57 -0.94; H -1.09 0.97 -1.97; C -0.24 1.28 2.08; C 0.32 2.50 0.14; C -2.32 0.80 0.66; C 0.98 -1.41 -1.97; H 0.47 2.44 -0.94; H -0.35 0.36 2.68; O(Y) 0.08 -2.44 1.28; C -1.56 1.81 1.55; H 0.97 -2.20 1.58; H 0.80 -2.39 -1.52; C -1.62 -1.04 -2.38; C -1.96 0.45 -2.40; H -3.13 0.32 1.21; C -2.95 1.71 -0.43; C -3.15 0.81 -1.60; C -2.37 -2.89 -0.75; H -1.88 -3.39 0.09; H 0.30 -2.09 3.28; H 1.14 -4.12 0.75; H -3.90 -1.94 0.41; H -1.89 -3.00 2.91; H 0.01 -3.83 3.29; H 2.06 -4.06 2.75", "rates": {"25 °C": {"log10_prefactor_per_s": 14.3, "log10_rate_once_there_per_s": -17.4, "log10_rate_at_1_bar_per_s": -21.9, "its_range_over_the_methods": [-28.0, -21.8], "free_energy_of_reaction_eV": 0.72}, "400 °C": {"log10_prefactor_per_s": 13.4, "log10_rate_once_there_per_s": -0.6, "log10_rate_at_1_bar_per_s": -6.7, "its_range_over_the_methods": [-9.4, -6.6], "free_energy_of_reaction_eV": 1.38}, "900 °C": {"log10_prefactor_per_s": 13.1, "log10_rate_once_there_per_s": 5.1, "log10_rate_at_1_bar_per_s": -1.3, "its_range_over_the_methods": [-2.8, -1.3], "free_energy_of_reaction_eV": 2.22}}}}, {"cell": 3, "atoms_M_and_X": [28, 20], "chosen_for": "being typical", "outcome": "The path has one saddle. The barrier counts from another minimum of the molecule's, which lies 0.64 eV under the path's start. The products' lowest form is 0.37 eV under the path's own end. M and X stay bonded in the products.", "over_the_free_gas_and_the_bare_film_eV": {"before the top": {"r²SCAN+rVV10": -0.32, "r²SCAN": -0.11, "rev-vdW-DF2": -0.22, "PBE0-D3(BJ)": -0.28}, "top": {"r²SCAN+rVV10": 2.58, "r²SCAN": 2.83, "rev-vdW-DF2": 2.56, "PBE0-D3(BJ)": 2.84}, "products": {"r²SCAN+rVV10": 0.85, "r²SCAN": 1.07, "rev-vdW-DF2": 0.96, "PBE0-D3(BJ)": 0.81}}, "barrier_eV": {"r²SCAN+rVV10": 2.9, "r²SCAN": 2.94, "rev-vdW-DF2": 2.78, "PBE0-D3(BJ)": 3.12}, "r²SCAN+rVV10": {"zero-point_energies_to_add_eV": {"before the top": 0.07, "top": -0.01, "products": 0.19}, "top's_imaginary_wavenumber_with_the_rest_of_the_film_held_per_cm": 142, "bare_film": {"M's_neighbours_Å": "H 1.09, C 1.34, C 1.48", "X's_neighbours_Å": "C 1.34, C 1.49, C 1.52", "angles_at_X_from_M_degrees": [117, 126], "distances_Å": {"M–X": 1.34}, "Bader_charges": {"M": 0.12, "X": -0.17}, "gap_at_Γ_eV": {"r²SCAN+rVV10": 2.22, "PBE0-D3(BJ)": 3.67}}, "before the top": {"distances_Å": {"M–X": 1.34, "M–Y": 5.89, "Y–H": 0.97, "X–H": 4.58}, "Bader_charges": {"M": 0.07, "X": -0.15, "Y": -1.24, "H": 0.61}, "Y's_neighbours_Å": "H 0.97, H 0.98", "gap_at_Γ_eV": {"r²SCAN+rVV10": 2.22, "PBE0-D3(BJ)": 3.68}}, "top": {"distances_Å": {"M–X": 1.42, "M–Y": 2.22, "Y–H": 1.71, "X–H": 1.16}, "Bader_charges": {"M": -0.02, "X": -0.03, "Y": -1.12, "H": 0.26}, "gap_at_Γ_eV": {"r²SCAN+rVV10": 1.86, "PBE0-D3(BJ)": 3.28}}, "products": {"distances_Å": {"M–X": 1.52, "M–Y": 1.4, "Y–H": 3.23, "X–H": 1.09}, "Bader_charges": {"M": 0.58, "X": 0.04, "Y": -1.2, "H": -0.01}, "Y's_neighbours_Å": "H 0.97, C 1.40", "gap_at_Γ_eV": {"r²SCAN+rVV10": 2.25, "PBE0-D3(BJ)": 3.71}}, "atoms_about_M_at_the_top_Å": "C(M) 0.00 0.00 0.00; H 0.17 -0.96 0.46; C(X) 1.11 0.66 -0.59; C -1.37 0.45 -0.25; H(H) 1.37 1.13 0.44; O(Y) 1.06 0.34 1.92; H -1.19 -1.91 -0.27; C -1.79 0.10 -1.62; C 0.80 1.81 -1.50; H 0.77 -2.36 -0.08; C -2.26 1.00 0.59; H -0.26 -0.94 2.36; C 2.41 -0.08 -0.98; H -0.20 -1.69 -2.03; H -0.92 1.53 2.13; H -0.02 -2.55 1.33; C -1.09 0.63 -2.66; H 2.47 -1.43 0.77; C -0.13 1.72 -2.46; H 0.83 0.44 2.86; C 2.84 -1.38 -0.26; C -1.13 -1.03 3.00; H 1.60 0.11 -2.97; C 2.28 -0.55 -2.43; C 2.33 2.81 0.06; C 1.68 3.04 -1.26; C 1.69 3.11 1.21; H 2.40 1.60 2.46; C 3.71 0.87 -0.92; H 3.74 1.62 1.02; C 3.66 2.12 0.06; C 2.31 2.69 2.51; H 3.22 0.34 2.98", "rates": {"25 °C": {"log10_prefactor_per_s": 13.2, "log10_rate_once_there_per_s": -35.8, "log10_rate_at_1_bar_per_s": -38.3, "its_range_over_the_methods": [-42.7, -37.9], "free_energy_of_reaction_eV": 1.5}, "400 °C": {"log10_prefactor_per_s": 12.2, "log10_rate_once_there_per_s": -9.5, "log10_rate_at_1_bar_per_s": -14.3, "its_range_over_the_methods": [-16.2, -14.1], "free_energy_of_reaction_eV": 2.17}, "900 °C": {"log10_prefactor_per_s": 11.9, "log10_rate_once_there_per_s": -0.5, "log10_rate_at_1_bar_per_s": -5.9, "its_range_over_the_methods": [-7.0, -5.8], "free_energy_of_reaction_eV": 3.05}}}}, {"cell": 3, "atoms_M_and_X": [33, 13], "chosen_for": "low products", "outcome": "The path has one saddle. The barrier counts from another minimum of the molecule's, which lies 0.05 eV under the path's start. That minimum was found close by in another search, which may not be among these runs. M and X stay bonded in the products.", "over_the_free_gas_and_the_bare_film_eV": {"before the top": {"r²SCAN+rVV10": -0.45, "r²SCAN": -0.25, "rev-vdW-DF2": -0.39, "PBE0-D3(BJ)": -0.37}, "top": {"r²SCAN+rVV10": 2.3, "r²SCAN": 2.56, "rev-vdW-DF2": 2.3, "PBE0-D3(BJ)": 2.39}, "products": {"r²SCAN+rVV10": -0.93, "r²SCAN": -0.7, "rev-vdW-DF2": -0.76, "PBE0-D3(BJ)": -0.93}}, "barrier_eV": {"r²SCAN+rVV10": 2.75, "r²SCAN": 2.81, "rev-vdW-DF2": 2.69, "PBE0-D3(BJ)": 2.76}, "r²SCAN+rVV10": {"zero-point_energies_to_add_eV": {"before the top": 0.05, "top": 0.0, "products": 0.18}, "top's_imaginary_wavenumber_with_the_rest_of_the_film_held_per_cm": 807, "bare_film": {"M's_neighbours_Å": "H 1.09, C 1.37, C 1.58", "X's_neighbours_Å": "C 1.37, C 1.52, C 1.53", "angles_at_X_from_M_degrees": [108, 127], "distances_Å": {"M–X": 1.37}, "Bader_charges": {"M": -0.1, "X": 0.04}, "gap_at_Γ_eV": {"r²SCAN+rVV10": 2.22, "PBE0-D3(BJ)": 3.67}}, "before the top": {"distances_Å": {"M–X": 1.37, "M–Y": 4.58, "Y–H": 0.97, "X–H": 6.2}, "Bader_charges": {"M": -0.11, "X": 0.04, "Y": -1.23, "H": 0.61}, "Y's_neighbours_Å": "H 0.97, H 0.97", "gap_at_Γ_eV": {"r²SCAN+rVV10": 2.23, "PBE0-D3(BJ)": 3.69}}, "top": {"distances_Å": {"M–X": 1.53, "M–Y": 1.55, "Y–H": 1.07, "X–H": 1.78}, "Bader_charges": {"M": 0.27, "X": -0.21, "Y": -1.14, "H": 0.59}, "gap_at_Γ_eV": {"r²SCAN+rVV10": 1.01, "PBE0-D3(BJ)": 2.4}}, "products": {"distances_Å": {"M–X": 1.64, "M–Y": 1.41, "Y–H": 2.51, "X–H": 1.07}, "Bader_charges": {"M": 0.55, "X": -0.02, "Y": -1.2, "H": 0.05}, "Y's_neighbours_Å": "H 0.97, C 1.41", "gap_at_Γ_eV": {"r²SCAN+rVV10": 2.16, "PBE0-D3(BJ)": 3.62}}, "atoms_about_M_at_the_top_Å": "C(M) 0.00 0.00 0.00; H 0.05 -1.07 -0.25; C(X) 0.80 1.00 -0.83; O(Y) -1.44 0.24 -0.53; C 0.29 0.28 1.51; H(H) -0.96 0.99 -1.13; H 1.71 -1.06 -0.34; H -1.95 0.77 0.16; C 1.78 0.56 1.15; C 1.71 1.73 0.20; C 2.38 -0.74 0.44; C 1.56 0.52 -2.03; H 1.33 -0.55 -2.23; C -0.52 1.50 2.22; H 1.14 -2.25 1.16; C 0.37 -0.76 2.67; H 1.15 2.54 0.70; C -1.74 2.13 1.57; H -2.43 -0.74 1.89; C -2.86 1.37 1.56; C 3.14 0.52 -1.78; C -0.85 2.44 -2.59; C 1.26 1.27 -3.35; C -0.94 3.36 -1.51; C -1.98 3.25 -0.58; C -1.94 1.63 -2.91; C 3.20 2.22 0.11; H -3.69 -0.24 -1.66; C -3.07 1.68 -2.10; C -3.11 2.50 -0.98; C 0.35 2.31 -3.46; H -1.84 0.88 -3.69", "rates": {"25 °C": {"log10_prefactor_per_s": 11.8, "log10_rate_once_there_per_s": -34.7, "log10_rate_at_1_bar_per_s": -34.8, "its_range_over_the_methods": [-38.4, -34.1], "free_energy_of_reaction_eV": -0.29}, "400 °C": {"log10_prefactor_per_s": 10.8, "log10_rate_once_there_per_s": -9.8, "log10_rate_at_1_bar_per_s": -12.7, "its_range_over_the_methods": [-14.7, -12.7], "free_energy_of_reaction_eV": 0.37}, "900 °C": {"log10_prefactor_per_s": 10.4, "log10_rate_once_there_per_s": -1.4, "log10_rate_at_1_bar_per_s": -5.3, "its_range_over_the_methods": [-6.4, -5.3], "free_energy_of_reaction_eV": 1.23}}}}], "run_times": ["r²SCAN+rVV10 relaxation of the film alone, in VASP, 3 runs (150 atoms): 166 to 222 s each on 16 vCPUs (AMD EPYC).", "a search for the reaction's paths with the learned potential PET-MAD and D3(BJ), 3 runs (153 atoms): 7,044 to 10,783 s each on 8 vCPUs (AMD EPYC).", "r²SCAN+rVV10 search for the saddle and its two sides, in VASP, with the learned potential PET-MAD choosing the steps, 6 runs (153 atoms): 1,432 to 3,311 s each on 16 vCPUs (AMD EPYC, Intel Xeon).", "r²SCAN+rVV10 relaxation of the products, in VASP, with the learned potential PET-MAD choosing the steps, 6 runs (153 atoms): 136 to 241 s each on 16 vCPUs (AMD EPYC, Intel Xeon).", "r²SCAN+rVV10 relaxation of the film once the gas is taken out, in VASP, with the learned potential PET-MAD choosing the steps, 6 runs (150 atoms): 114 to 271 s each on 16 vCPUs (AMD EPYC, Intel Xeon).", "a search for the molecule's other poses with the learned potential PET-MAD and D3(BJ), 6 runs (153 atoms): 100 to 174 s each on 4 vCPUs (AMD EPYC).", "single points in r²SCAN+rVV10, then rev-vdW-DF2, then r²SCAN, then PBE0-D3(BJ), in VASP, 22 runs (3 to 153 atoms): 158 to 1,504 s each on 16 vCPUs (AMD EPYC, Intel Xeon).", "r²SCAN+rVV10 vibrations of the reacting atoms, by finite differences, in VASP, 24 runs (150 to 153 atoms): 351 to 1,532 s each on 16 vCPUs (AMD EPYC, Intel Xeon).", "r²SCAN+rVV10 single points with no spin, opposed spins and as a triplet, in VASP, 12 runs (153 atoms): 225 to 1,400 s each on 16 vCPUs (AMD EPYC, Intel Xeon).", "r²SCAN+rVV10 relaxation of the intact molecule, in VASP, with the learned potential PET-MAD choosing the steps (153 atoms): 1,068 s on 16 vCPUs (AMD EPYC).", "r²SCAN+rVV10 relaxation and vibrations of the free gas, in VASP (3 atoms): 507 s on 16 vCPUs (Intel Xeon)."]}